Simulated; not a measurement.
{"formula": "AlTiO3", "space_group": "P1", "property": "surface energy and band edges", "of": {"face": "(1 0 0)", "terminations": ["O, with Ti at 0.30 Å beneath it as cut", "O, with Ti at 0.35 Å beneath it as cut"]}, "method": {"name": "r²SCAN+U (U = 1.4 eV on Ti) on a slab", "program": "dft"}, "notes": ["The cut breaks 17.0 Ti–O (1.94 to 2.09 Å) and 8.5 Al–O (1.96 to 2.00 Å) bonds per nm², for the two new faces together.", "The slab's two sides differ, so its energy and stress are their means, and any pair of numbers is in the order of the terminations.", "With a U, the d or f electrons at a face may have several states, and no other was sought.", "The slab is bare and stoichiometric. A learned potential (PET-OMat) chose its cut.", "The remaining notes are on the crystal's structure and ground state.", "The crystal's structure is within 0.1 Å of space group P-1.", "r²SCAN+U can choose the wrong magnetic order, or give one to a crystal that really has none.", "A U can give moments to a compound with one d electron that really has none, as it does the metal SrVO₃, and VO₂, whose ions really pair.", "With a U, an order of the d orbitals can distort a crystal far more than it really does."], "caution": "Some of these results are doubtful; see the notes after them.", "structure": {"cell": {"a": 4.926, "b": 4.933, "c": 5.328, "alpha": 63.46, "beta": 63.83, "gamma": 60.2}, "sites": [["Al", "1a", 0, 0, 0], ["Al", "1a", 0.3038, 0.3044, 0.0909], ["Ti", "1a", 0.5147, 0.5011, 0.4851], ["Ti", "1a", 0.7854, 0.8113, 0.6061], ["O", "1a", 0.1069, 0.7061, 0.8117], ["O", "1a", 0.2078, 0.5893, 0.2889], ["O", "1a", 0.3817, 0.0916, 0.8098], ["O", "1a", 0.6009, 0.9258, 0.2712], ["O", "1a", 0.7113, 0.3762, 0.8073], ["O", "1a", 0.9366, 0.199, 0.2771]], "relaxed_in": "r²SCAN+U (U = 1.4 eV on Ti)", "starting_structure": "a calculated one from the Alexandria database", "slab": {"atoms": 100, "thickness_A": 20.5, "surface_cell": {"a": 4.93, "b": 9.53, "gamma": 91.0}}}, "values": {"mean_surface_energy_J_per_m2": null, "ionisation_energy_eV": null, "electron_affinity_eV": null}, "ground_state": {"method": "r²SCAN+U", "program": "dft", "energy_above_hull_meV_per_atom": 33, "magnetic_order": "antiferromagnetic"}, "notes_on_the_results": {"notes": ["Those differ slightly, which adds to the error of any difference between the runs, and can by itself fail a check.", "As cut, the slab has an electric field inside, from a polar cut or from charge that passes between its sides, and it wasn't relaxed. Another termination of this face needn't have one. Such a field tilts a slab's levels, and makes its energy depend on its thickness. So its figures are unreliable, and none is given as a value.", "The remaining notes are on the crystal's structure and ground state.", "The crystal's relaxation began in space group R-3 with 10 atoms in the primitive cell, and didn't keep that symmetry."], "on_the_method": {"known_error": "None applies, since it gives no value."}}, "run_times": {"this_property": ["The learned potential PET-OMat, first guess at the structure, which DFT may not use (20 atoms): 10 s on 4 vCPUs (AMD EPYC).", "The learned potential PET-OMat, screening and relaxations of candidate slabs, 6 runs: from 57 s (at most 96 atoms, 1 face) to 7.6 min (at most 200 atoms, 6 faces) on 16 vCPUs (AMD EPYC), summing to 16 min.", "r²SCAN+U single point, 23 runs (spin-polarised): from 12 s (20 atoms, 63 k-points) to 19 min (100 atoms, 66 k-points, cell with vacuum) on 16 vCPUs, summing to 1.9 h.", "r²SCAN+U single point (100 atoms, 64 k-points, spin-polarised, cell with vacuum): 38 min on 32 vCPUs (AMD EPYC).", "r²SCAN+U relaxation in a fixed cell, 3 runs (spin-polarised): from 31 s (20 atoms, 90 k-points, 6 steps) to 3.1 min (100 atoms, 8 k-points, cell with vacuum, 7 steps) on 16 vCPUs (AMD EPYC), summing to 4.9 min.", "r²SCAN+U single point with band energies, 2 runs (spin-polarised): 11 s (20 atoms, 48 k-points, bands at 1 k-point) and 5.1 min (100 atoms, 24 k-points, bands at 29 k-points, cell with vacuum) on 16 vCPUs (AMD EPYC).", "HSE06 single point with band energies (20 atoms, 48 k-points, bands at 2 k-points, spin-polarised): 1.8 min on 16 vCPUs (AMD EPYC).", "HSE06 single point (60 atoms, 8 k-points, spin-polarised, cell with vacuum): 97 min on 16 vCPUs (AMD EPYC).", "r²SCAN+U single point, with its SCF unconverged (100 atoms, 15 k-points, spin-polarised, cell with vacuum): 44 min on 16 vCPUs (AMD EPYC).", "r²SCAN+U single point, 2 runs (100 atoms, spin-polarised, cell with vacuum): 41 min (66 k-points) and 2.3 h (15 k-points) on 32 vCPUs.", "Together these used 191 vCPU-hours.", "These runs were for 7 cuts of its faces together."]}}